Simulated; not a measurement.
{"formula": "SrAg(SO4)2", "space_group": "P-1", "property": "lattice thermal conductivity", "of": {"temperature_K": 300}, "method": {"name": "the phonons' Boltzmann equation with three-phonon, four-phonon and isotope scattering but none by spins, and wave-like tunnelling between branches, on forces from r²SCAN", "program": "The DFT code, phono3py 4.13 and FourPhonon 1.3, with our own scripts for the force constants", "known_error": "In our test of r²SCAN near 300 K on 7 crystals with such strongly damped phonons, it was typically a factor of 1.4 from the measured value, and mostly too low. None of those was a metal or a magnet, or held hydrogen."}, "notes": ["The crystal is taken as perfectly ordered, and any mixing of its elements on one kind of site, as in a solid solution, would usually lower the conductivity, and greatly if their masses differ widely.", "The conductivity is a mean over directions, for the perfect lattice as it is at 0 K, whether or not that survives to this temperature.", "The force constants were fitted to the forces in 70 randomly displaced supercells, with Born charges found by perturbation theory with PBEsol+U, on the crystal as relaxed in that, with a U of 5 eV on Ag.", "The forces are those of the antiferromagnetic state that was calculated, at 0 K. Heat that the spins carry is left out, and so is their scattering of phonons. That scattering would lower the lattice's part, above all where the spins are disordered. In our test at 300 K, MnF₂, MnO and MnTe, and NiO and Fe₂O₃ with a U, came out at 0.7 to 1.4 times their measured conductivities, but Cr₂O₃ at 3.4 times.", "The strongest bonds set the cubic forces' share, which says little of a loosely held atom.", "The carriers' medians are weighted by the heat that each mode carries, and that of the free path needn't be the product of the other two. These medians follow whichever modes still carry the heat, so more scattering can raise them.", "The carriers' speed along a direction is only its part that way, and the figures that name no direction are of the mean.", "Branches are counted from the lowest at each wavevector.", "The phonons' mesh has 693 wavevectors, and a listed mode's share of the heat is that of all its equivalent wavevectors together. The modes nearest Γ also stand for the longer waves that the mesh misses, so their shares, and those of the lowest frequencies, depend on the mesh. The four-phonon rates are sampled at random, so the lifetime and share of a mode that is scattered mostly that way can be far off.", "Tunnelling between branches is in the conductivity, and is left out of the shares of the heat and of the medians.", "An element's sites are numbered in the order in which the structure lists them.", "The heat capacity and the diffusivity too are the vibrations' alone.", "Wavevectors q are in the reciprocal axes of the conventional cell.", "The remaining notes are on the crystal's structure and ground state.", "r²SCAN can choose the wrong magnetic order, or give one to a crystal that really has none."], "caution": "Some of these results are doubtful; see the notes after them.", "values": {"conductivity_W_per_m_K": 1.4, "conductivity_by_axis_W_per_m_K": {"a": 1.9, "b": 1.4, "c": 1.3}, "principal_conductivities_W_per_m_K": [0.87, 1.4, 1.9], "isotopically_pure_conductivity_W_per_m_K": 1.4, "conductivity_in_100_nm_grains_W_per_m_K": 1.3, "conductivity_by_axis_within_one_100_nm_grain_W_per_m_K": {"a": 1.7, "b": 1.2, "c": 1.2}, "frequency_below_which_heat_is_carried_in_100_nm_grains_cm-1": {"50%": 59, "90%": 179}, "percent_of_heat_by_the_lowest_three_branches_in_100_nm_grains": 65, "lattice_thermal_diffusivity_mm2_per_s": 0.63, "isochoric_heat_capacity_MJ_per_m3_K": 2.22, "heat_carriers": {"median_free_path_nm": 5.7, "median_speed_km_per_s": 2.4, "median_lifetime_ps": 2.4, "percent_of_heat_capacity_that_carries_half_the_heat": 1.3}, "heat_carriers_along_the_best_direction": {"median_speed_km_per_s": 1.9, "median_lifetime_ps": 2.1, "percent_of_heat_capacity_that_carries_half_the_heat": 1.0}, "heat_carriers_along_the_worst_direction": {"median_speed_km_per_s": 1.3, "median_lifetime_ps": 2.7, "percent_of_heat_capacity_that_carries_half_the_heat": 0.7}, "frequency_below_which_heat_is_carried_cm-1": {"50%": 52, "90%": 168}, "percent_of_heat_by_frequency_cm-1": {"0 to 50": 49, "50 to 100": 27, "100 to 150": 12, "150 to 200": 5, "200 to 250": 2, "250 to 300": 1, "over 300": 4}, "percent_of_heat_by_branch": {"1": 23, "2": 23, "3": 23, "4": 4, "5": 4, "6": 2, "7 to 36": 22}, "modes_that_carry_the_most_heat": [{"branch": 3, "at": "q = (0, 0, 1/7)", "equivalent_wavevectors": 2, "frequency_cm-1": 27, "speed_km_per_s": 4.3, "lifetime_ps": 13, "percent_of_heat": 2.9}, {"branch": 3, "at": "q = (1/11, 0, 0)", "equivalent_wavevectors": 2, "frequency_cm-1": 35, "speed_km_per_s": 4.7, "lifetime_ps": 8.4, "percent_of_heat": 2.4}, {"branch": 3, "at": "q = (1/11, 1/9, 0)", "equivalent_wavevectors": 2, "frequency_cm-1": 44, "speed_km_per_s": 5.3, "lifetime_ps": 5.0, "percent_of_heat": 2.0}, {"branch": 3, "at": "q = (1/11, 1/9, 1/7)", "equivalent_wavevectors": 2, "frequency_cm-1": 44, "speed_km_per_s": 4.7, "lifetime_ps": 6.2, "percent_of_heat": 1.8}, {"branch": 2, "at": "q = (1/11, 1/9, 0)", "equivalent_wavevectors": 2, "frequency_cm-1": 22, "speed_km_per_s": 2.9, "lifetime_ps": 15, "percent_of_heat": 1.7}, {"branch": 3, "at": "q = (1/11, 0, 1/7)", "equivalent_wavevectors": 2, "frequency_cm-1": 44, "speed_km_per_s": 5.2, "lifetime_ps": 4.6, "percent_of_heat": 1.6}, {"branch": 2, "at": "q = (1/11, 0, 1/7)", "equivalent_wavevectors": 2, "frequency_cm-1": 21, "speed_km_per_s": 2.6, "lifetime_ps": 16, "percent_of_heat": 1.5}, {"branch": 2, "at": "q = (1/11, 0, 0)", "equivalent_wavevectors": 2, "frequency_cm-1": 22, "speed_km_per_s": 3.3, "lifetime_ps": 10, "percent_of_heat": 1.4}], "heat_capacity_weighted_anharmonic_linewidth_percent_of_frequency": 5.7, "cubic_forces_at_classical_thermal_displacements_percent_of_harmonic": 14, "four_phonon_percent_of_heat_carrying_phonons_scattering": 20, "tunnelling_percent_of_conductivity": 24}, "structure": {"cell": {"a": 4.86, "b": 4.902, "c": 7.67, "alpha": 86.89, "beta": 72.55, "gamma": 61.07}, "sites": [["Ag", "1a", 0, 0, 0], ["Sr", "1g", 0, 0.5, 0.5], ["S", "2i", 0.4685, 0.7745, 0.2574], ["O", "2i", 0.1925, 0.262, 0.8062], ["O", "2i", 0.2379, 0.0548, 0.1863], ["O", "2i", 0.3502, 0.833, 0.4609], ["O", "2i", 0.4726, 0.4914, 0.2024]], "relaxed_in": "r²SCAN", "starting_structure": "a calculated one from the Alexandria database"}, "ground_state": {"method": "r²SCAN", "program": "dft", "energy_above_hull_meV_per_atom": 36, "magnetic_order": "antiferromagnetic"}, "notes_on_the_results": {"notes": ["Those differ slightly, which adds to the error of any difference between the runs, and can by itself fail a check.", "The direction of the lowest principal value lies 33° from the normal to a and c.", "The conductivity would be 24% higher without four-phonon scattering, and unchanged in the relaxation-time approximation.", "Our own correction for the longest sound waves, which phono3py's mesh samples poorly, gives 10% of the conductivity.", "The grains' walls are taken to scatter every phonon. The conductivity in grains includes 0.34 W/(m K) of tunnelling, which was calculated again with the walls' scattering added to the modes' widths. The values by axis within one grain include tunnelling.", "Tunnelling isn't calculated again for the mean values without four-phonon scattering and with one isotope of each element, but is held at 0.34 W/(m K).", "By the fitted force constants, the lowest optical mode at Γ is 75 cm⁻¹, with 38% of its kinetic energy on Sr, 31% on O (12% on O3 and 11% on O2) and 30% on Ag; and the lowest mode of the waves that double the cell, at q = (0, 0, 1/2), is 41 cm⁻¹, moving the atoms mostly along b, with 44% of its kinetic energy on Sr, 39% on O (14% on O3) and 18% on S. A mode can be low because its atoms are heavy, so these shares needn't show which atom is held most loosely.", "At 300 K its phonons are strongly damped. Heat then also shifts their frequencies, which is left out, and can change the value by a third or more.", "A separate calculation of its harmonic spectrum, by frozen waves, found no imaginary mode at its own wavevectors.", "The remaining notes are on the crystal's structure and ground state.", "The crystal's relaxation began in space group R-3 with 12 atoms in the primitive cell, and didn't keep that symmetry.", "Without a U, the gap in r²SCAN of a compound with moments on an open d shell can be several times too narrow."]}, "run_times": {"this_property": ["Drawing of randomly displaced supercells: 3 s on 4 vCPUs (AMD EPYC).", "r²SCAN single point, 73 runs (spin-polarised): from 11 s (72 atoms, 2×2×2 k-mesh) to 3.6 min (120 atoms, 9 k-points) on 16 vCPUs, summing to 45 min.", "r²SCAN single point (96 atoms, 8 k-points, spin-polarised): 5.0 min on 16 vCPUs (Intel Xeon).", "PBEsol+U single point, 4 runs (24 atoms, spin-polarised): from 5 s (36 k-points) to 17 s (160 k-points) on 16 vCPUs, summing to 51 s.", "PBEsol+U single point, 2 runs (24 atoms, 20 k-points, spin-polarised, light settings): 7 to 8 s each on 4 vCPUs (AMD EPYC).", "PBEsol+U search for the lowest filling of the orbitals, 2 runs (24 atoms, 12 k-points, spin-polarised, light settings): 6 to 8 s each on 4 vCPUs (AMD EPYC).", "PBEsol+U relaxation (24 atoms, 72 k-points, spin-polarised, 7 steps): 55 s on 16 vCPUs (Intel Xeon).", "PBEsol+U single point with band energies, 2 runs (24 atoms, 144 k-points, spin-polarised): 22 s (bands at 59 k-points) and 25 s (bands at 249 k-points) on 16 vCPUs (AMD EPYC).", "PBEsol+U DFPT permittivity and Born charges with their ground state (24 atoms, 144 k-points, further k-points of its own for the field's response, spin-polarised): 99 s on 16 vCPUs (AMD EPYC).", "phono3py and FourPhonon, phonon Boltzmann transport with three-phonon scattering and randomly sampled four-phonon processes, after a fit of force constants to given forces (12 atoms, 693 three-phonon q-points): 8.8 min on 16 vCPUs (AMD EPYC).", "Together these used 17 vCPU-hours."]}}